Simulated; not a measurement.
{"formula": "K4Cu3PdF12", "space_group": "P4_2/mmc", "property": "orbital make-up of the electronic states", "method": {"name": "r²SCAN+U (U = 3 eV on Cu), with Löwdin's projections of the states", "program": "our DFT code", "known_error": "In our tests on eleven compounds of Cr to Ni, VASP's U, which acts on other orbitals than our DFT code's, gave the d states 1 to 9 points more of the valence edge, in one made the lowest empty state another band's, and moved the d states' centre up by up to 0.4 eV and the anion's p down by up to 0.6 in the five where those were compared, while another choice of orbitals often changes a share by 10 to 60% of itself."}, "notes": ["Our DFT code projects the states on free atoms' orbitals, made orthogonal by Löwdin's method, and our own script averages over energy, so counts and shares are approximate.", "A shell's centre is the mean energy of the middle 80% of its filled states, over all its element's atoms, and its marks are the means around their 10% and 90% points. Its count includes its share of the bonds, so a formally empty shell has one too.", "What a shell has below the lowest energy that is counted, as in the 2s bands of N, O and F, is left out, so its count can be short.", "Energies are from the valence-band top, and states are counted down to −12 eV, or −17 for K 3p. A shell may have gaps between its marks, so its centre is a mean and needn't be a level. Weight in a distant band can pull a mark far out, and the centre too.", "The U lowers the filled states of the shell that it acts on and raises the empty ones, so these figures depend on its size.", "The shares of the highest filled and the lowest empty state are means over any states that are degenerate with them. Those within 0.3 eV can differ, since a flatter band nearby can outweigh that state.", "The rest of the states lies in shells that aren't named, such as most elements' outer s, or in no orbital, as between the atoms. Most metals' empty p shells aren't projected on, so their neighbours' counts and shares take in part of that weight.", "The remaining notes are on the crystal's structure and ground state.", "r²SCAN+U can choose the wrong magnetic order, or give one to a crystal that really has none.", "Where Cu is beyond divalent, the gap and the moments can be false: r²SCAN with a U gave both to LaCuO₃, whose films are paramagnetic metals (Wang et al., arXiv:2504.07369, 2025).", "With a U, an order of the d orbitals can distort a crystal far more than it really does."], "caution": "The crystal's structure or ground state is in some doubt; see the notes after the results.", "structure": {"cell": {"a": 8.241, "c": 8.119}, "sites": [["K", "8n", 0.2453, 0.2453, 0.25], ["Cu", "2a", 0, 0, 0], ["Cu", "2b", 0.5, 0.5, 0], ["Cu", "2c", 0, 0.5, 0], ["Pd", "2d", 0, 0.5, 0.5], ["F", "2e", 0, 0, 0.25], ["F", "2f", 0.5, 0.5, 0.25], ["F", "4i", 0, 0.5, 0.2366], ["F", "4j", 0.249, 0, 0], ["F", "4k", 0.2684, 0.5, 0.5], ["F", "4l", 0.2293, 0, 0.5], ["F", "4m", 0.2336, 0.5, 0]], "relaxed_in": "r²SCAN+U (U = 3 eV on Cu)", "starting_structure": "a calculated one from the Alexandria database"}, "values": {"filled_shells": {"K 3p": {"electrons_per_atom": 6.0, "centre_eV": -12.24, "lower_mark_eV": -12.3, "upper_mark_eV": -12.2}, "Cu 3d": {"electrons_per_atom": 9.1, "centre_eV": -4.01, "lower_mark_eV": -6.3, "upper_mark_eV": -2.0}, "Pd 4d": {"electrons_per_atom": 8.3, "centre_eV": -2.51, "lower_mark_eV": -6.0, "upper_mark_eV": -1.1}, "F 2p": {"electrons_per_atom": 5.7, "centre_eV": -4.15, "lower_mark_eV": -6.1, "upper_mark_eV": -2.5}}, "shares_within_0.3_eV_of_the_valence_band_top_percent": {"F 2p": 40, "Cu 3d": 28, "Pd 4d": 28, "the rest": 4}, "shares_within_0.3_eV_of_the_conduction_band_bottom_percent": {"Cu 3d": 39, "Pd 4d": 38, "F 2p": 18, "the rest": 5}, "shares_of_the_highest_filled_state_percent": {"F 2p": 42, "Cu 3d": 32, "Pd 4d": 23, "the rest": 3}, "shares_of_the_lowest_empty_state_percent": {"Cu 3d": 59, "Pd 4d": 20, "F 2p": 15, "the rest": 6}}, "ground_state": {"method": "r²SCAN+U", "program": "our DFT code", "energy_above_hull_meV_per_atom": 15, "magnetic_order": "antiferromagnetic", "kind_of_order_is_decided_in_this_method": null}, "notes_on_the_results": {"notes": ["The highest energy at which K 3p holds most of the states is −12.12 eV, and the next band begins 4.40 eV above that.", "The remaining notes are on the crystal's structure and ground state.", "The crystal's relaxation began in space group Im-3m with 20 atoms in the primitive cell, and didn't keep that symmetry.", "In rougher runs, whose k-points may differ, another magnetic order lies only 1.0 meV per Cu or Pd atom above the one that is given, and has a gap in r²SCAN+U that is about 0.4 eV narrower.", "The electrons with a U may settle in several states, and this is the lowest that a search found in this cell.", "The crystal has moments on Pd, which has no U, and in our tests on such compounds the gap in r²SCAN+U was typically a third of HSE06's."]}, "run_times": {"this_property": ["Our DFT code, r²SCAN+U single point with density of states (40 atoms, 3×3×3 k-mesh, 7×7×7 k-mesh for the density of states, spin-polarised): 2.2 min on 16 vCPUs (Intel Xeon)."]}}